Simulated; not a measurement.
{"formula": "MgIBr", "space_group": "P2_1/m", "property": "band gap", "method": {"name": "HSE06, without phonons or spin–orbit coupling, but for the values that name the coupling", "program": "dft"}, "notes": ["The change that spin–orbit coupling makes to the gap is from HSE06 made self-consistent with it."], "values": {"band_gap_eV": 4.59, "gap_type": "direct", "valence_top_at": "Γ", "conduction_bottom_at": "Γ", "least_direct_gap_eV": 4.59, "band_gap_with_spin_orbit_eV": 4.35, "least_direct_gap_with_spin_orbit_eV": 4.35}, "structure": {"cell": {"a": 6.732, "b": 4.008, "c": 6.897, "beta": 92.33}, "sites": [["Mg", "2e", 0.0039, 0.25, 0.2409], ["I", "2e", 0.2521, 0.25, 0.5943], ["Br", "2e", 0.7817, 0.25, 0.9097]], "relaxed_in": "r²SCAN+rVV10", "starting_structure": "a calculated one from the Alexandria database"}, "ground_state": {"method": "r²SCAN+rVV10", "program": "dft", "energy_above_hull_meV_per_atom": 13, "band_gap_eV": 4.25, "band_gap_with_spin_orbit_eV": 4.04, "magnetic_order": "none"}, "notes_on_the_results": {"notes": ["The remaining notes are on the crystal's structure and ground state.", "The crystal's relaxation began in space group P-1 with 6 atoms in the primitive cell, and ended within 0.03 Å of the higher symmetry of space group P2_1/m."], "on_the_method": {"known_error": "In our tests on ten ionic halides to which it gave 4 to 6 eV, HSE06 was 1.1 to 2.6 eV narrower than the measured band gap."}}, "run_times": {"this_property": ["HSE06 single point with band energies (6 atoms, 32 k-points, bands at 3 k-points): 13 s on 16 vCPUs (Intel Xeon).", "HSE06 single point (6 atoms, 36 k-points): 17 s on 16 vCPUs (Intel Xeon).", "HSE06+SOC single point (6 atoms, 36 k-points): 60 s on 16 vCPUs (Intel Xeon).", "Together these used 24 vCPU-minutes."]}}